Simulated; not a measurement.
{"formula": "La3ZnAlS7", "space_group": "P6_3", "property": "Raman spectrum", "method": {"name": "harmonic modes at Γ, from force constants, Born charges and Raman tensors by perturbation theory in r²SCAN, with Placzek's formula for a powder's areas at 532 nm and 300 K, off resonance", "program": "The DFT code, with our own scripts for the modes, their symmetries and their areas", "known_error": "In our tests on 40 insulators, half of 110 measured Raman lines were met within 1.4%, and nine in ten within 7%; the line of largest area was the one that is measured strongest in 8 of 10 crystals (whose spectra we took from memory), and no efficiency was set against a measured one."}, "notes": ["Strongest means of largest area. Widths aren't calculated, and a narrow line may stand taller.", "Only a few kinds of bond are examined in naming a mode's motion, so it may also stretch others.", "Stability away from Γ wasn't calculated.", "The remaining notes are on the crystal's structure and ground state.", "A crystal with this formula and space group has been made, but this one began from another, predicted structure, and needn't have the same arrangement of atoms.", "The gap in r²SCAN is typically 20 to 30% too narrow, by our tests."], "caution": "Some of these results are doubtful; see the notes after them.", "values": {"lines_allowed_by_symmetry": 34, "strongest_line_cm-1": 327, "strongest_line_percent_of_area": 22, "strongest_line_efficiency_1e-9_per_cm_per_sr": 330, "total_efficiency_1e-9_per_cm_per_sr": 1500, "lines": [{"frequency_cm-1": 45, "symmetry": "A", "area_percent_of_strongest": null, "kinetic_energy_and_motion": "Zn 53%, La 34%"}, {"frequency_cm-1": 59, "symmetry": "A", "area_percent_of_strongest": 5, "kinetic_energy_and_motion": "La 63%, Zn 27%"}, {"frequency_cm-1": 71, "symmetry": "E2", "area_percent_of_strongest": 9, "kinetic_energy_and_motion": "La 75%"}, {"frequency_cm-1": 76, "symmetry": "E1", "area_percent_of_strongest": "<1", "kinetic_energy_and_motion": "La 91%"}, {"frequency_cm-1": 85, "symmetry": "E2", "area_percent_of_strongest": 2, "kinetic_energy_and_motion": "La 80%, S 15%"}, {"frequency_cm-1": 98, "symmetry": "E1", "area_percent_of_strongest": 3, "kinetic_energy_and_motion": "La 70%, Zn 15%"}, {"frequency_cm-1": 101, "symmetry": "E2", "area_percent_of_strongest": 22, "kinetic_energy_and_motion": "Zn 44%, S 28%, La 28%"}, {"frequency_cm-1": 111, "symmetry": "E2", "area_percent_of_strongest": 1, "kinetic_energy_and_motion": "La 79%"}, {"frequency_cm-1": 122, "symmetry": "E1", "area_percent_of_strongest": 67, "kinetic_energy_and_motion": "S 56%, Zn 22%, La 18%"}, {"frequency_cm-1": 133, "symmetry": "A", "area_percent_of_strongest": 37, "kinetic_energy_and_motion": "S 84%"}, {"frequency_cm-1": 138, "symmetry": "E1", "area_percent_of_strongest": 15, "kinetic_energy_and_motion": "S 58%, La 19%"}, {"frequency_cm-1": 150, "symmetry": "E2", "area_percent_of_strongest": 8, "kinetic_energy_and_motion": "S 56%, Al 27%, La 16%"}, {"frequency_cm-1": 151, "symmetry": "A", "area_percent_of_strongest": 10, "kinetic_energy_and_motion": "S 53%, La 40%"}, {"frequency_cm-1": 153, "symmetry": "E1", "area_percent_of_strongest": 13, "kinetic_energy_and_motion": "S 61%, La 29%"}, {"frequency_cm-1": 168, "symmetry": "A", "area_percent_of_strongest": 6, "kinetic_energy_and_motion": "La 82%"}, {"frequency_cm-1": 181, "symmetry": "E2", "area_percent_of_strongest": 21, "kinetic_energy_and_motion": "S 89%"}, {"frequency_cm-1": 190, "symmetry": "E2", "area_percent_of_strongest": 3, "kinetic_energy_and_motion": "S 99%"}, {"frequency_cm-1": 193, "symmetry": "E1", "area_percent_of_strongest": 4, "kinetic_energy_and_motion": "S 94%"}, {"frequency_cm-1": 195, "symmetry": "A", "area_percent_of_strongest": 2, "kinetic_energy_and_motion": "S 86%"}, {"frequency_cm-1": 205, "symmetry": "A", "area_percent_of_strongest": 1, "kinetic_energy_and_motion": "S 91%"}, {"frequency_cm-1": 211, "symmetry": "E2", "area_percent_of_strongest": 4, "kinetic_energy_and_motion": "S 91%"}, {"frequency_cm-1": 213, "symmetry": "E1", "area_percent_of_strongest": 32, "kinetic_energy_and_motion": "S 92%"}, {"frequency_cm-1": 229, "symmetry": "E1", "area_percent_of_strongest": 2, "kinetic_energy_and_motion": "S 87%"}, {"frequency_cm-1": 240, "symmetry": "E2", "area_percent_of_strongest": 3, "kinetic_energy_and_motion": "S 95%"}, {"frequency_cm-1": 260, "symmetry": "E2", "area_percent_of_strongest": 7, "kinetic_energy_and_motion": "S 92%"}, {"frequency_cm-1": 264, "symmetry": "A", "area_percent_of_strongest": 4, "kinetic_energy_and_motion": "S 83%, Al 16%"}, {"frequency_cm-1": 284, "symmetry": "E1", "area_percent_of_strongest": 2, "kinetic_energy_and_motion": "S 95%"}, {"frequency_cm-1": 327, "symmetry": "A", "area_percent_of_strongest": 100, "kinetic_energy_and_motion": "S 99%; stretches Zn–S"}, {"frequency_cm-1": 346, "symmetry": "E2", "area_percent_of_strongest": 10, "kinetic_energy_and_motion": "S 68%, Zn 31%; stretches Zn–S"}, {"frequency_cm-1": 349, "symmetry": "A", "area_percent_of_strongest": 35, "kinetic_energy_and_motion": "S 99%"}, {"frequency_cm-1": 353, "symmetry": "E1", "area_percent_of_strongest": 7, "kinetic_energy_and_motion": "S 67%, Zn 32%; stretches Zn–S"}, {"frequency_cm-1": 421, "symmetry": "E1", "area_percent_of_strongest": 2, "kinetic_energy_and_motion": "Al 59%, S 40%; stretches Al–S"}, {"frequency_cm-1": 437, "symmetry": "E2", "area_percent_of_strongest": 3, "kinetic_energy_and_motion": "Al 59%, S 40%; stretches Al–S"}, {"frequency_cm-1": 466, "symmetry": "A", "area_percent_of_strongest": 4, "kinetic_energy_and_motion": "Al 62%, S 38%; stretches Al–S"}], "optical_modes_by_where_symmetry_allows_them": {"Raman": "12E2", "Raman and infrared": "11A + 11E1", "neither Raman nor infrared": "12B"}, "mean_electronic_permittivity": 6.13}, "structure": {"cell": {"a": 10.273, "c": 6.124}, "sites": [["La", "6c", 0.1381, 0.3753, 0], ["Zn", "2a", 0, 0, 0.0659], ["Al", "2b", "1/3", "2/3", 0.419], ["S", "2b", "1/3", "2/3", 0.7825], ["S", "6c", 0.0931, 0.2487, 0.5348], ["S", "6c", 0.1036, 0.5829, 0.2726]], "relaxed_in": "r²SCAN", "starting_structure": "a calculated one from the Alexandria database"}, "ground_state": {"method": "r²SCAN", "program": "dft", "energy_above_hull_meV_per_atom": 7, "magnetic_order": "none"}, "notes_on_the_results": {"notes": ["Its lines under 50 cm⁻¹ aren't counted among the strongest, in the shares or in the efficiencies. They lie close to the laser's own line, and their areas go nearly as the inverse square of an unsure frequency. As calculated, and in percent of the strongest line above 50 cm⁻¹, the area is 17 at 45 cm⁻¹.", "The line at 122 cm⁻¹ is 67% as strong as the strongest, so the calculation's error could make them change places.", "In the vibration at 327 cm⁻¹, with the largest move of an atom taken as 0.1 Å, the first-order changes of length include +0.10 Å for Zn–S (2.24 Å long) and −0.04 to +0.02 Å for La–S (2.87 to 3.07 Å long, and changing most at 3.07).", "For the three strongest lines above 50 cm⁻¹, the sites with at least 15% of the kinetic energy are: S2 (98%) in the A line at 327 cm⁻¹; S2 (43%), Zn (22%) and La (18%) in the E1 line at 122 cm⁻¹; S2 (74%) in the A line at 133 cm⁻¹. An element's sites are numbered in the structure's order.", "With a least direct gap of only 2.94 eV in r²SCAN, the Raman strengths are rough, and in our test a gap of 1.2 eV gave ZnO the wrong strongest line. They grow fast as a gap narrows, so any error in the gap shows in them, and a laser of 2.33 eV that is near the real gap, or above it, gives other strengths, by resonance.", "Polar modes are given at their transverse frequencies, with only the Raman area that is scattered within about 15 cm⁻¹ of those. Their longitudinal and oblique waves scatter at other frequencies, up to 486 cm⁻¹, and are left out of the lines, the total and the shares."]}, "run_times": {"this_property": ["r²SCAN DFPT Γ-point phonons, permittivity and Born charges with their ground state (24 atoms, 45 k-points, further k-points of its own for the field's response): 2.9 min on 16 vCPUs (Intel Xeon).", "r²SCAN DFPT Raman tensors and χ⁽²⁾ with their ground state (24 atoms, 36 k-points, further k-points of its own for the field's response): 5.2 min on 16 vCPUs (Intel Xeon).", "Together these used 2.2 vCPU-hours."]}}